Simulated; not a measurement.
{"material": "amorphous Al₈₅Mg₉Hf₆ oxide", "family": "amorphous high-κ oxides", "design": {"base": "Al", "second": "Hf", "second_percent": 6, "third": "Mg", "third_percent": 9, "fourth": null, "fourth_percent": 0, "nitrogen": 0}, "nominal_atomic_percent": {"Al": 34.21, "Hf": 2.41, "Mg": 3.62, "O": 59.76}, "method": "One cell of this glass, which learned potentials quenched from the melt and DFT then relaxed. One cell's values scatter about the glass's. Springs kept the hot anions from pairing. So fast a quench leaves more disorder than a real glass has, and the composition may really crystallise or unmix. VASP then calculated the cells in r²SCAN+rVV10 at one k-point, without spin. A cell counts as relaxed if no force is over 0.15 eV/Å. A learned potential proposes how the ions follow a strain or a field, and directions in which it slides are pinned. That can leave one cell's modulus a fifth too high. The moduli are Voigt's averages, an upper bound. Neighbours are counted within 1.32 times the cation's usual distance to its three nearest anions, and their means are over the cations. The mean bond length averages each kind of bond's median. The formation energy is from the elements' crystals and molecules, whose runs had their own cutoff and k-meshes, with no correction. The electrons' responses are plain r²SCAN's. The spectrum is of independent electrons on a finer mesh, with the empty bands raised by HSE06's shift. Tauc's line is fitted where α is 30,000 to 200,000 per cm, and no gap is given where it ends well below the cells' lowest transitions. The index is at 633 nm, from ε∞ in a finite field, with that spectrum's dispersion.", "check_against_measurements": {"summary": "Against measurements on dense films and bulk glasses of oxides and oxynitrides, this method's mean error, and its root-mean-square error in a change, were: density 1% low and 5% (45 cases); Young's modulus 18% low and 21% (29 cases); index 1% high and 3% (34 cases); dielectric constant κ 3% low and 37% (76 cases); Tauc gap 13% low and 23% (31 cases, and 1 with no value). Over amorphous materials of all sorts, they were 1% high and 2% for 50 bond lengths, and 1% high and 13% for 53 coordination numbers. No formation energy or thermal conductivity was compared.", "properties": {"density": {"bar": "met", "least_change_taken_as_resolved": "12%"}, "Young's modulus": {"bar": "missed, with an error in a change of 21% (23% among films), against a bar of 11% and 64% for predicting no change", "least_change_taken_as_resolved": "26%"}, "refractive index": {"bar": "missed, with an error in a change of 4.1% among films, against a bar of 3.5% and 19% for predicting no change", "least_change_taken_as_resolved": "7%"}, "dielectric constant κ": {"bar": "missed, with an error in a change of 37% (45% among films), against a bar of 15% and 90% for predicting no change", "least_change_taken_as_resolved": "57%"}, "Tauc gap": {"bar": "missed, with an error in a change of 23%, against a bar of 9% and 39% for predicting no change", "least_change_taken_as_resolved": "26%"}, "mean bond length": {"bar": "missed, with an error in a change of 2.7% among films, against a bar of 2% and 22% for predicting no change", "least_change_taken_as_resolved": "4%"}, "mean coordination number": {"bar": "missed, with an error in a change of 13% (15% among films), against a bar of 10% and 69% for predicting no change", "least_change_taken_as_resolved": "17%"}}}, "atoms_in_the_cell": {"Al": 34, "Hf": 2, "Mg": 4, "O": 59}, "density_g_per_cm3": 3.58, "youngs_modulus_gpa": 143.914, "mean_coordination": 4.65, "mean_bond_length_angstrom": 1.839, "formation_energy_ev_per_atom": -3.234, "static_dielectric_constant": 11.349, "refractive_index": 1.701, "tauc_gap_ev": 5.495, "bulk_modulus_gpa": 109.54, "shear_modulus_gpa": 56.171, "electronic_dielectric_constant": 2.848, "hse06_gap_between_levels_at_gamma_ev": 5.37, "failures": [], "structure_from_the_learned_potential": {"cubic_cell_side_angstrom": 10.247, "positions_angstrom": {"Al": [[9.038, 4.467, 2.367], [3.001, 6.762, 0.08], [8.306, 6.714, 7.394], [2.699, 8.5, 6.01], [4.009, 1.823, 4.509], [10.087, 1.526, 2.018], [1.554, 3.553, 3.78], [7.004, 7.777, 10.237], [0.906, 6.734, 2.45], [7.377, 8.756, 4.869], [5.906, 3.861, 2.745], [1.961, 5.452, 5.803], [9.369, 1.239, 5.2], [6.408, 0.361, 9.541], [9.274, 4.244, 5.47], [6.472, 5.034, 10.003], [3.158, 1.982, 1.793], [9.265, 0.001, 9.918], [8.171, 9.604, 7.412], [1.518, 9.471, 0.74], [6.436, 6.631, 2.45], [9.07, 8.77, 2.31], [6.679, 2.635, 5.017], [3.575, 6.282, 3.325], [1.775, 2.916, 6.628], [8.712, 2.964, 10.083], [0.005, 7.995, 5.085], [4.287, 5.22, 7.731], [0.965, 0.516, 7.463], [4.674, 8.981, 3.853], [4.891, 2.911, 9.881], [4.411, 9.326, 0.913], [10.076, 5.259, 9.887], [6.437, 5.801, 5.328]], "Hf": [[5.443, 7.978, 7.798], [0.849, 7.634, 8.325]], "Mg": [[1.596, 2.427, 9.724], [6.866, 0.669, 2.433], [4.87, 0.726, 7.211], [1.725, 10.235, 3.64]], "O": [[3.279, 2.824, 0.289], [8.144, 5.516, 6.046], [3.604, 0.141, 4.197], [7.765, 7.81, 1.647], [5.481, 8.751, 9.737], [0.475, 1.618, 6.2], [0.078, 3.529, 9.5], [8.301, 10.208, 5.727], [9.632, 7.941, 6.786], [0.589, 6.606, 4.193], [7.01, 6.704, 8.704], [6.873, 2.359, 3.301], [4.789, 8.238, 2.257], [2.838, 0.207, 1.651], [6.482, 10.051, 7.775], [4.282, 2.639, 2.967], [5.262, 6.2, 6.616], [1.531, 2.512, 2.349], [10.099, 5.634, 1.491], [10.017, 4.029, 3.827], [8.184, 4.627, 10.006], [6.03, 4.22, 4.797], [2.447, 2.537, 4.982], [7.964, 1.433, 9.734], [0.274, 8.794, 9.885], [8.915, 8.448, 4.02], [9.097, 2.889, 1.573], [2.008, 6.952, 6.655], [5.137, 1.496, 8.953], [1.844, 9.275, 7.579], [0.589, 0.883, 0.437], [2.967, 4.38, 6.934], [5.316, 4.278, 8.796], [5.017, 5.491, 2.858], [2.539, 5.018, 4.156], [2.566, 6.442, 1.849], [5.936, 3.624, 0.88], [1.296, 9.146, 5.114], [9.589, 6.237, 8.501], [6.023, 6.423, 0.696], [0.65, 8.545, 2.159], [3.575, 7.669, 4.499], [8.369, 2.708, 5.578], [2.916, 8.532, 0.148], [4.251, 9.105, 6.667], [10.179, 0.939, 3.663], [4.001, 6.614, 8.829], [1.49, 6.157, 9.644], [7.463, 5.074, 2.691], [7.958, 9.107, 9.461], [6.262, 9.767, 3.982], [5.268, 1.841, 5.712], [9.61, 0.214, 8.126], [6.545, 7.189, 4.227], [0.625, 4.315, 6.217], [5.63, 0.416, 0.997], [2.115, 1.798, 7.981], [8.778, 0.119, 1.632], [7.228, 8.048, 6.591]]}}, "structure_relaxed_by_dft": {"cubic_cell_side_angstrom": 10.241, "positions_angstrom": {"Al": [[9.025, 4.456, 2.364], [3.008, 6.749, 0.089], [8.308, 6.712, 7.392], [2.7, 8.497, 6.006], [4.018, 1.837, 4.509], [10.072, 1.52, 2.012], [1.55, 3.545, 3.773], [6.993, 7.769, 10.234], [0.904, 6.717, 2.462], [7.374, 8.745, 4.868], [5.905, 3.865, 2.746], [1.938, 5.463, 5.776], [9.35, 1.246, 5.206], [6.402, 0.359, 9.542], [9.262, 4.253, 5.458], [6.469, 5.044, 9.975], [3.169, 1.978, 1.789], [9.262, 10.228, 9.913], [8.16, 9.606, 7.414], [1.515, 9.453, 0.752], [6.42, 6.63, 2.446], [9.062, 8.752, 2.307], [6.678, 2.635, 5.018], [3.574, 6.279, 3.325], [1.771, 2.92, 6.623], [8.706, 2.959, 10.064], [0.009, 7.999, 5.08], [4.273, 5.224, 7.716], [0.966, 0.514, 7.461], [4.669, 8.982, 3.854], [4.889, 2.919, 9.873], [4.401, 9.322, 0.921], [10.077, 5.253, 9.88], [6.427, 5.796, 5.322]], "Hf": [[5.442, 7.973, 7.794], [0.866, 7.622, 8.322]], "Mg": [[1.598, 2.417, 9.717], [6.869, 0.673, 2.431], [4.863, 0.729, 7.213], [1.721, 0.077, 3.692]], "O": [[3.276, 2.829, 0.289], [8.132, 5.515, 6.04], [3.61, 0.155, 4.193], [7.749, 7.802, 1.646], [5.471, 8.749, 9.735], [0.472, 1.615, 6.198], [0.082, 3.522, 9.49], [8.296, 10.199, 5.726], [9.646, 7.924, 6.78], [0.605, 6.595, 4.219], [7.005, 6.692, 8.7], [6.875, 2.361, 3.302], [4.79, 8.228, 2.26], [2.848, 0.204, 1.636], [6.47, 10.037, 7.774], [4.285, 2.647, 2.963], [5.26, 6.201, 6.609], [1.536, 2.483, 2.359], [10.089, 5.624, 1.493], [10.008, 4.022, 3.818], [8.177, 4.62, 9.988], [6.022, 4.216, 4.789], [2.442, 2.526, 4.975], [7.961, 1.423, 9.726], [0.275, 8.787, 9.879], [8.911, 8.436, 4.018], [9.093, 2.886, 1.561], [2.025, 6.946, 6.657], [5.136, 1.499, 8.951], [1.856, 9.273, 7.57], [0.587, 0.873, 0.443], [2.957, 4.381, 6.915], [5.307, 4.282, 8.78], [5.01, 5.487, 2.854], [2.538, 5.005, 4.142], [2.56, 6.435, 1.853], [5.927, 3.637, 0.878], [1.302, 9.146, 5.102], [9.586, 6.244, 8.508], [6.004, 6.418, 0.69], [0.638, 8.516, 2.155], [3.572, 7.665, 4.496], [8.361, 2.718, 5.587], [2.912, 8.516, 0.148], [4.259, 9.096, 6.648], [10.147, 0.951, 3.664], [3.997, 6.616, 8.819], [1.498, 6.136, 9.64], [7.455, 5.074, 2.682], [7.946, 9.095, 9.452], [6.261, 9.761, 3.98], [5.27, 1.843, 5.714], [9.606, 0.207, 8.122], [6.543, 7.183, 4.225], [0.617, 4.314, 6.205], [5.628, 0.413, 1.002], [2.12, 1.799, 7.972], [8.774, 0.108, 1.626], [7.237, 8.041, 6.588]]}}, "run_times": ["melt and quench on the learned potential PET-MAD-S 1.6 (with VASP's single points, to correct its pressure), 6 runs (99 to 100 atoms): 5,921 to 9,956 s each on 4 vCPUs (AMD EPYC).", "r²SCAN+rVV10 relaxation in VASP, 6 runs (99 to 100 atoms): 208 to 399 s each on 16 vCPUs (AMD EPYC, Intel Xeon).", "r²SCAN response to a field in VASP, 4 runs (99 to 100 atoms): 483 to 1,005 s each on 16 vCPUs (AMD EPYC, Intel Xeon).", "r²SCAN+rVV10 force constants in VASP, 4 runs (99 to 100 atoms): 478 to 886 s each on 16 vCPUs (AMD EPYC).", "r²SCAN+rVV10 elastic constants in VASP, 6 runs (99 to 100 atoms): 649 to 1,385 s each on 16 vCPUs (AMD EPYC).", "HSE06 levels in VASP, 4 runs (99 to 100 atoms): 119 to 130 s each on 16 vCPUs (AMD EPYC).", "r²SCAN optical spectrum in VASP, 4 runs (99 to 100 atoms): 450 to 722 s each on 16 vCPUs (AMD EPYC)."]}